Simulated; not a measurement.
{"formula": "Sc5HfAl3", "space_group": "P6_3/mcm", "property": "orbital make-up of the electronic states", "method": {"name": "r²SCAN, with Löwdin's projections of the states", "program": "our DFT code", "known_error": "In our tests on 61 crystals, our DFT code and VASP agreed within 0.05 eV on a centre and 1 point on a share nine times in ten, but another choice of orbitals often changes a share by 10 to 60% of itself, and typically moves a centre by 0.1 eV, or by 0.3 for an early metal's d and 0.7 for a metal's p."}, "notes": ["Our DFT code projects the states on free atoms' orbitals, made orthogonal by Löwdin's method, and our own script averages over energy, so counts and shares are approximate.", "A shell's centre is the mean energy of the middle 80% of its filled states, over all its element's atoms, and its marks are the means around their 10% and 90% points. Its count includes its share of the bonds, so a formally empty shell has one too.", "Energies are from the Fermi level, and states are counted down to −17 eV. A shell may have gaps between its marks, so its centre is a mean and needn't be a level. Weight in a distant band can pull a mark far out, and the centre too.", "Densities of states are of both spins, and are converged to about 5%, except beside narrow peaks and in dips. Those at the Fermi level are averaged over about 0.1 eV, so beside a steep edge they take in its tail.", "The rest of the states lies in shells that aren't named, such as most elements' outer s, or in no orbital, as between the atoms. Most metals' empty p shells aren't projected on, so their neighbours' counts and shares take in part of that weight.", "The d shell of Sc is wide enough to take in part of the neighbours' states, so its weight in the filled states and at the Fermi level can be too high.", "These states are calculated without spin–orbit coupling, which would split Hf 5d."], "caution": "The crystal's structure or ground state is in some doubt; see the notes after the results.", "values": {"filled_shells": {"Sc 3d": {"electrons_per_atom": 1.8, "centre_eV": -1.34, "lower_mark_eV": -3.8, "upper_mark_eV": -0.2}, "Hf 5d": {"electrons_per_atom": 3.1, "centre_eV": -1.45, "lower_mark_eV": -4.1, "upper_mark_eV": -0.2}, "Al 3p": {"electrons_per_atom": 2.7, "centre_eV": -1.91, "lower_mark_eV": -3.9, "upper_mark_eV": -0.7}}, "states_at_the_fermi_level_per_eV_per_atom": 0.88, "mean_states_per_eV_per_atom_in_ranges_from_the_fermi_level": {"−1.5 to 0 eV": 0.85, "−0.3 to 0 eV": 0.82, "0 to 0.3 eV": 1.12, "0 to 1.5 eV": 0.86}, "shares_at_the_fermi_level_percent": {"Sc 3d": 74, "Hf 5d": 11, "Al 3p": 8, "the rest": 7}, "states_at_the_fermi_level_per_eV_per_atom_of_its_element": {"Sc 3d": 1.16, "Hf 5d": 0.85, "Al 3p": 0.21}}, "structure": {"cell": {"a": 8.438, "c": 6.108}, "sites": [["Sc", "4d", "1/3", "2/3", 0], ["Sc", "6g", 0.3336, 0, 0.25], ["Hf", "2b", 0, 0, 0], ["Al", "6g", 0.6699, 0, 0.25]], "relaxed_in": "r²SCAN", "starting_structure": "a calculated one from the Alexandria database"}, "ground_state": {"method": "r²SCAN", "program": "our DFT code", "energy_above_hull_meV_per_atom": 19, "magnetic_order": "ferrimagnetic", "kind_of_order_is_decided_in_this_method": false}, "notes_on_the_results": {"notes": ["Within 1.5 eV of the Fermi level the density of states, per eV and atom and averaged over about 0.1 eV, is highest (1.33) at −1.00 eV. It stays above half of that from −1.98 to −0.73 eV, which reaches beyond those 1.5 eV. Within 1.5 eV of the Fermi level it is lowest (0.42) at +1.00 eV.", "The remaining notes are on the crystal's structure and ground state.", "The magnetic order is undecided, since the lowest states are too close to rank with confidence. DFT often gives a metal weak moments that the real one lacks, so this one's may not be real."]}, "run_times": {"this_property": ["Our DFT code, r²SCAN single point with density of states, 3 runs (18 atoms, 891-point k-mesh for the density of states, spin-polarised): from 69 s (150 k-points) to 3.3 min (576 k-points) on 16 vCPUs (AMD EPYC), summing to 5.7 min."]}}